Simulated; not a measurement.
{"property": "formation energy and charge levels of a defect in a 2D semiconductor or insulator", "host": "monolayer MoSi₂N₄ (MoSi₂N₄ type (α₁))", "formula": "MoSi2N4", "defect": "C on an inner site of N", "symbol": "C_N(inner)", "series": ["Atoms on an inner site of N, in monolayer MoSi₂N₄, with what is put in changing", "Monolayers with C on the site of an anion, with the host changing"], "method": "Plane-wave PAW DFT in our DFT code, on a free-standing monolayer that repeats only in its plane, with no symmetry and no vibrations. r²SCAN+rVV10 made 58 rough relaxations in a cell of 112 sites at one k-point, from different sites, remade bonds, random moves and net spins, and from the lowest neutral shapes among 120 relaxations in the learned potential PET-MAD and in another. r²SCAN+rVV10 relaxed the lowest few at each charge in the main cell of 252 sites at Γ, and HSE06, which has no dispersion here, relaxed the lowest few of those, and each charge's shape at the next. r²SCAN+rVV10 also tried HSE06's lowest. rev-vdW-DF2 relaxed only r²SCAN+rVV10's lowest, or failing that HSE06's. Each of these three functionals has its own lattice, which is held. Forces were brought under 0.025 eV/Å. The charges from −2 to +2 were tried. The screened hybrid is a single point on HSE06's structure. It is r²SCAN with a share of exact exchange that follows the sheet's calculated screening, from 10% at short range to 100% at long range. Spin–orbit coupling is only in the values that name it, which are single points with any moment along the normal. Each listed charge's lowest state in the main cell was tested by our DFT code's search for lower electronic states. A charged cell is corrected to a lone defect by our own form of the dielectric-slab correction (after Komsa and others, Phys. Rev. X 4, 031044), with r²SCAN+rVV10's static polarisabilities and the far atoms' potentials.", "lab_check_and_known_error": "This kind missed its lab check for levels, sites and ionisation energies, and passed it for the type of doping. The levels were measured by tunnelling in Mo and W dichalcogenides on substrates, while these sheets are free, and are themselves uncertain by 0.1 to 0.35 eV. With spin–orbit shifts added, HSE06's one-electron levels missed 21 measured depths by 0.30 eV on average (14% of the gap, against a mark of 10%), mostly by being shallower, and ordered 87% of clearly different pairs rightly. Its charge transition levels missed 12 by 0.29 eV (15%), the screened hybrid's by 0.27 (14%), and both ordered only 55% rightly. HSE06 had the measured type of doping in 24 of 26 cases, and the site, shape or spin in 10 of 14, some of them measured on thicker crystals, and two hosts' ionisation energies missed by 3% on average. Before doubtful measurements were set aside those were 25 of 29, 10 of 15 and, for three hosts, 6%. No formation energy was checked against a measurement. In r²SCAN+rVV10, and mostly in Mo and W dichalcogenides, a cell about twice as large moved formation energies and levels by 0.02 eV on average (under 1% of the mean energy or gap), though a shallow carrier's can move by 0.2. In that functional VASP repeated 49 formation energies to 0.02 eV on average (0.7% of their mean size), and 99 levels to under 0.01 eV (0.3% of the gap). In 59 cases from across this kind, a search with three times the starts found an HSE06 state that was over 0.1 eV lower (4% of a typical gap) at 10 of 195 charges, by up to 0.85 eV, though at none in a Mo or W dichalcogenide.", "definitions": "A defect counts as named while its guests stay near their sites and no other atom leaves its own by most of a bond. Other defects of the same atoms, such as swaps, weren't searched in full. Charge transition levels are thermodynamic, between the lowest shapes and spins found at each charge, and include the weakly screened energy of charging a sheet in vacuum. Of the band gaps, only the screened hybrid's and G₀W₀'s have that energy too, so a level just beyond another method's edge (a negative depth) can be inside a free sheet's gap. The screened hybrid's depths can be a few tenths of an eV too large, as its gap is mostly wider than G₀W₀'s and lacks spin–orbit coupling. A substrate or a dielectric would narrow the gap, and make donors and acceptors shallower. A carrier spreads over the cell if its mean weight on the outer half of the atoms is over 60% of that on all. A charge that is only such a carrier isn't counted, and a method that doesn't hold a charge has no value for its levels. A defect that is positive at mid-gap acts as a donor, and one that is negative as an acceptor, while a neutral one may still be a deep trap. There two charges are given where a level lies within 0.1 eV, and a neutral defect's spread carrier counts as given up. The screening length is 2π times the in-plane polarisability. One-electron levels are Kohn–Sham eigenvalues above that method's valence band, aligned by the far atoms with no charge correction. They're among the ten bands on either side of the last filled one, less those that spread over the cell. Without spin or spin–orbit coupling each holds two electrons. HSE06's solid reservoirs have r²SCAN+rVV10's cells, which are scaled to its own minimum unless they hold layers, chains or molecules. In a limit that is rich in one of the host's elements, the monolayer sets the other's, and no further compound is considered. A method in which the monolayer is unstable against its elements has no such limits. Heights count from the bent sheet, and nearest atoms are in Å from the defect's middle, with z along the normal. Moments are Hirshfeld's. A small v is a vacancy.", "notes": ["At the charge +2, r²SCAN+rVV10 didn't hold a further hole at the defect.", "At the charge +1, r²SCAN+rVV10 didn't hold a further hole at the defect.", "At the charge -2, r²SCAN+rVV10 didn't hold a further electron at the defect."], "host_values": {"lattice_constants_Å": {"HSE06": [2.883], "r²SCAN+rVV10": [2.89], "rev-vdW-DF2": [2.903]}, "bonds_in_HSE06_Å": {"Si–N": [1.73, 1.74], "Mo–N": [2.07]}, "band_gap_eV": {"HSE06": 2.28, "screened hybrid": 2.85, "r²SCAN+rVV10": 1.9, "rev-vdW-DF2": 1.77, "r²SCAN+rVV10 with spin–orbit coupling": 1.9, "G₀W₀ from r²SCAN, on HSE06's structure": 2.65}, "valence_band_from_the_vacuum_eV": {"HSE06": -5.79, "screened hybrid": -6.03, "r²SCAN+rVV10": -5.47, "rev-vdW-DF2": -5.58, "r²SCAN+rVV10 with spin–orbit coupling": -5.47}, "static_screening_length_in_r²SCAN+rVV10_Å": 49.4, "formation_energy_eV_per_formula_unit": {"HSE06": -7.01, "r²SCAN+rVV10": -7.9, "rev-vdW-DF2": -7.17}}, "formation_energy_when_neutral_eV": {"caution": "Some of these results are doubtful; see the notes after them.", "from graphite and N₂ gas": {"HSE06": 3.15, "r²SCAN+rVV10": 3.18, "rev-vdW-DF2": 2.97}, "notes_on_the_results": {"caution": ["A carrier spreads over the cell, so this value depends on the cell's size. In r²SCAN+rVV10 it moves by +0.08 eV from Γ to the zone's boundary."]}}, "charge_with_the_Fermi_level_at_mid_gap": {"HSE06": "-1", "screened hybrid": "-1", "r²SCAN+rVV10": "-1", "rev-vdW-DF2": "-1"}, "charges_stable_within_the_gap": {"HSE06": [0, -1], "screened hybrid": [0, -1]}, "charge_transition_levels": [{"transition": "(0/-1)", "caution": "Some of these results are doubtful; see the notes after them.", "from_the_vacuum_eV": {"HSE06": -5.29, "screened hybrid": -5.22, "r²SCAN+rVV10": -5.05, "rev-vdW-DF2": -5.17, "r²SCAN+rVV10 with spin–orbit coupling": -5.05}, "above_the_valence_band_eV": {"HSE06": 0.5, "screened hybrid": 0.81, "r²SCAN+rVV10": 0.42, "rev-vdW-DF2": 0.41, "r²SCAN+rVV10 with spin–orbit coupling": 0.43}, "below_the_conduction_band_eV": {"HSE06": 1.78, "screened hybrid": 2.04, "r²SCAN+rVV10": 1.48, "rev-vdW-DF2": 1.35, "r²SCAN+rVV10 with spin–orbit coupling": 1.48}, "notes_on_the_results": {"caution": ["A carrier spreads over the cell, so this is a shallow, band-like level whose depth is mostly set by the cell's size, above all in the screened hybrid. In r²SCAN+rVV10 it moves by -0.08 eV from Γ to the zone's boundary."]}}], "agreement_of_the_methods": "HSE06, r²SCAN+rVV10 and rev-vdW-DF2 agree on the sign of the formation energy from the elements, and span 0.21 eV, or 7% of the largest. HSE06, screened hybrid, r²SCAN+rVV10 and rev-vdW-DF2 agree on its charge at mid-gap. From the vacuum, the 4 functionals' (0/-1) levels span 0.24 eV, or 11% of HSE06's gap.", "states": [{"charge": 0, "method": "HSE06", "net_spin_μB": 1, "structure": "One C lies on a site of N, with 1 Si at 1.79 Å and 3 Mo at 2.06 Å. From it, that site's other neighbours are 1 N at 2.45 Å.", "largest_moments_μB": ["Mo 0.07", "Mo 0.07", "Mo 0.07"], "Bader_charges_e": ["C -1.67"], "holes_spread_over_the_cell": 1, "one_electron_levels_in_the_gap_eV": {"HSE06": [], "r²SCAN+rVV10 with spin–orbit coupling": []}, "nearest_atoms": ["C 0.00 0.00 1.21", "Si 0.00 0.00 3.00", "Mo 0.00 -1.67 -0.01", "Mo 1.44 0.83 -0.01", "Mo -1.44 0.83 -0.01", "N 0.00 0.00 -1.24", "N 1.45 -0.84 3.50", "N 0.00 1.68 3.50", "N -1.46 -0.84 3.50", "N 1.45 -2.50 1.23", "N 2.89 0.00 1.23", "N -1.44 2.50 1.23", "N 1.44 2.50 1.23", "N -2.89 0.00 1.23", "N -1.45 -2.50 1.23"]}, {"charge": -1, "method": "HSE06", "net_spin_μB": 0, "structure": "One C lies on a site of N, with 1 Si at 1.79 Å and 3 Mo at 2.07 Å. From it, that site's other neighbours are 1 N at 2.46 Å.", "Bader_charges_e": ["C -1.69"], "one_electron_levels_in_the_gap_eV": {"HSE06": [], "r²SCAN+rVV10 with spin–orbit coupling": []}, "charge_correction_eV": 1.11, "nearest_atoms": ["C 0.00 0.00 1.22", "Si 0.00 0.00 3.00", "Mo 0.00 -1.66 -0.01", "Mo -1.44 0.83 -0.01", "Mo 1.44 0.83 -0.01", "N 0.00 0.00 -1.24", "N 1.46 -0.84 3.52", "N 0.00 1.68 3.52", "N -1.46 -0.84 3.52", "N 1.45 -2.50 1.24", "N 2.88 0.00 1.24", "N -1.44 2.50 1.24", "N 1.44 2.50 1.24", "N -2.89 0.00 1.24", "N -1.45 -2.50 1.24"]}], "run_times": ["r²SCAN+rVV10 single point in our DFT code (112 atoms): 21 s on 4 vCPUs (AMD EPYC).", "r²SCAN+rVV10 rough relaxations of the search, up to eight in turn, in our DFT code, 14 runs (112 atoms): 36 to 2,644 s each on 4 vCPUs (AMD EPYC 9755).", "relaxations with a learned potential, and not DFT (112 atoms): 10 s on one shared H100.", "relaxations with the learned potential PET-MAD, and not DFT (112 atoms): 213 s on 16 vCPUs (AMD EPYC).", "r²SCAN+rVV10 single point in our DFT code, 4 runs (252 atoms): 46 to 181 s each on 16 vCPUs (AMD EPYC, AMD EPYC 9755, Intel Xeon 6975P-C).", "r²SCAN+rVV10 relaxation in our DFT code, 6 runs (252 atoms): 145 to 392 s each on 16 vCPUs (AMD EPYC 9755, Intel Xeon 6975P-C).", "HSE06 single point in our DFT code (252 atoms): 15 s on one H200.", "HSE06 relaxation in our DFT code, 2 runs (252 atoms): 18 to 21 s each on one H100.", "HSE06 search for a lower electronic state in our DFT code, 2 runs (252 atoms): 57 to 65 s each on one H100.", "r²SCAN+rVV10 search for a lower electronic state in our DFT code, 2 runs (252 atoms): 589 to 615 s each on 16 vCPUs (AMD EPYC 9755, Intel Xeon 6975P-C).", "screened hybrid single point in our DFT code (252 atoms): 31 s on one H200.", "screened hybrid single point with a search for a lower electronic state in our DFT code, 2 runs (252 atoms): 64 to 149 s each on one H100.", "rev-vdW-DF2 single point in our DFT code (252 atoms): 52 s on 16 vCPUs (AMD EPYC).", "rev-vdW-DF2 relaxation with a search for a lower electronic state in our DFT code, 2 runs (252 atoms): 182 to 528 s each on 16 vCPUs (AMD EPYC 9755, Intel Xeon 6975P-C).", "r²SCAN+rVV10 spin–orbit single point in our DFT code (252 atoms): 25 s on one H200.", "r²SCAN+rVV10 spin–orbit single point with a search for a lower electronic state in our DFT code, 2 runs (252 atoms): 26 to 54 s each on one H100."]}